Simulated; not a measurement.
{"formula": "YAu2ZnAl2", "space_group": "P-3m1", "property": "orbital make-up of the electronic states", "method": {"name": "r²SCAN, with Löwdin's projections of the states", "program": "our DFT code", "known_error": "In our tests on 61 crystals, our DFT code and VASP agreed within 0.05 eV on a centre and 1 point on a share nine times in ten, but another choice of orbitals often changes a share by 10 to 60% of itself, and typically moves a centre by 0.1 eV, or by 0.3 for an early metal's d and 0.7 for a metal's p."}, "notes": ["Our DFT code projects the states on free atoms' orbitals, made orthogonal by Löwdin's method, and our own script averages over energy, so counts and shares are approximate.", "A shell's centre is the mean energy of the middle 80% of its filled states, over all its element's atoms, and its marks are the means around their 10% and 90% points. Its count includes its share of the bonds, so a formally empty shell has one too.", "In our tests against measurement (in arXiv:1505.05245 and arXiv:2007.11150), r²SCAN put the d states of Zn and Cd 1.6 to 3.2 eV too high.", "Energies are from the Fermi level, and states are counted down to −12 eV, or −17 for Y 4d, Zn 3d and Al 3p. A shell may have gaps between its marks, so its centre is a mean and needn't be a level. Weight in a distant band can pull a mark far out, and the centre too.", "Densities of states are of both spins, and are converged to about 5%, except beside narrow peaks and in dips. Those at the Fermi level are averaged over about 0.1 eV, so beside a steep edge they take in its tail.", "The rest of the states lies in shells that aren't named, such as most elements' outer s, or in no orbital, as between the atoms. Most metals' empty p shells aren't projected on, so their neighbours' counts and shares take in part of that weight.", "The d shell of Y is wide enough to take in part of the neighbours' states, so its weight in the filled states and at the Fermi level can be too high.", "These states are calculated without spin–orbit coupling, which would split Au 5d."], "values": {"filled_shells": {"Y 4d": {"electrons_per_atom": 2.2, "centre_eV": -2.4, "lower_mark_eV": -6.5, "upper_mark_eV": -0.2}, "Au 5d": {"electrons_per_atom": 9.6, "centre_eV": -5.75, "lower_mark_eV": -6.9, "upper_mark_eV": -4.6}, "Zn 3d": {"electrons_per_atom": 10.0, "centre_eV": -8.03, "lower_mark_eV": -8.4, "upper_mark_eV": -7.2}, "Al 3p": {"electrons_per_atom": 2.7, "centre_eV": -3.64, "lower_mark_eV": -8.0, "upper_mark_eV": -0.6}}, "states_at_the_fermi_level_per_eV_per_atom": 0.43, "mean_states_per_eV_per_atom_in_ranges_from_the_fermi_level": {"−1.5 to 0 eV": 0.38, "−0.3 to 0 eV": 0.43, "0 to 0.3 eV": 0.39, "0 to 1.5 eV": 0.36}, "shares_at_the_fermi_level_percent": {"Y 4d": 40, "Al 3p": 34, "Au 5d": 8, "the rest": 17}, "states_at_the_fermi_level_per_eV_per_atom_of_its_element": {"Y 4d": 1.01, "Au 5d": 0.1, "Zn 3d": 0.012, "Al 3p": 0.44}}, "structure": {"cell": {"a": 4.36, "c": 6.796}, "sites": [["Y", "1a", 0, 0, 0], ["Au", "2d", "1/3", "2/3", 0.2783], ["Zn", "1b", 0, 0, 0.5], ["Al", "2d", "1/3", "2/3", 0.6869]], "relaxed_in": "r²SCAN", "starting_structure": "a calculated one from the Alexandria database"}, "ground_state": {"method": "r²SCAN", "program": "our DFT code", "energy_above_hull_meV_per_atom": 76, "magnetic_order": "none"}, "notes_on_the_results": {"notes": ["Within 1.5 eV of the Fermi level the density of states, per eV and atom and averaged over about 0.1 eV, is highest (0.45) at +1.05 eV. Within 1.5 eV of the Fermi level it is lowest (0.26) at +0.70 eV."]}, "run_times": {"this_property": ["Our DFT code, r²SCAN single point with density of states (6 atoms, 600 k-points, 2,890-point k-mesh for the density of states): 12 s on 16 vCPUs (AMD EPYC)."]}}